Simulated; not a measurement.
{"formula": "La3Pd2ZnIn3", "space_group": "P-62m", "property": "relaxed structure and formation energy", "method": {"name": "r²SCAN", "program": "dft", "known_error": "On alloys and other crystals with few anions or none in our tests, it missed measured formation enthalpies by 0.05 eV per atom and volumes by 1.5% on average. Its competing phases and elements may have used any of our builds. Put on one zero, their energies agreed within 0.13 meV per atom in nine of ten, but about one magnetic run in fifty ended in another state."}, "notes": ["A learned potential took the relaxation's first steps, and DFT finished it. No distortion of lower symmetry was looked for, except any that an order of spins or orbitals brings, so the crystal may be unstable against one.", "The hull is built from a list of measured and predicted phases of these elements, in the same method. Most of those were relaxed by a learned potential and then loosely by DFT, which in a few left the potential's cell as it was.", "In our tests the cohesive energies of 22 transition metals missed by 0.4 eV per atom on average, and a compound carries its elements' errors in proportion.", "The states at the Fermi level are averaged over about 0.1 eV.", "Our list of phases has no other structure of this formula, so none was compared."], "values": {"formation_energy_eV_per_atom": -0.787, "energy_above_hull_meV_per_atom": 4, "cohesive_energy_eV_per_atom": 3.97, "band_gap_eV": 0.0, "states_at_fermi_level_per_eV_per_atom": 0.45, "unenhanced_sommerfeld_coefficient_mJ_per_K2_per_mol_of_atoms": 1.05, "density_g_per_cm3": 7.88, "volume_Å3_per_atom": 24.34, "magnetic_order": "none", "dimensions_of_bonding": 3, "is_polar": false, "nearest_neighbours_Å": {"Zn–In": 2.83, "Pd–In": 2.99, "La–Pd": 3.14}, "neighbours": {"La": "4 Pd at 3.14 Å, 1 Zn at 3.24 Å, 6 In (2 at 3.36 and 4 at 3.52 Å) and 4 La at 4.03 Å", "Pd": "3 In at 2.99 Å and 6 La at 3.14 Å", "Zn": "6 In at 2.83 Å and 3 La at 3.24 Å", "In": "2 Zn at 2.83 Å, 2 Pd at 2.99 Å, 2 In at 3.27 Å and 6 La (2 at 3.36 and 4 at 3.52 Å)"}, "lowest_mixture_of_other_formulas": [{"formula": "LaPdIn", "space_group": "P-62m", "share_of_atoms": 0.667, "formation_energy_eV_per_atom": -0.886, "structure_is_from": "OQMD"}, {"formula": "LaZnIn", "space_group": "P6_3mc", "share_of_atoms": 0.333, "formation_energy_eV_per_atom": -0.6, "structure_is_from": "our own calculations"}], "energy_above_that_mixture_meV_per_atom": 4}, "structure": {"cell": {"a": 7.754, "c": 4.208}, "sites": [["La", "3f", 0.4183, 0, 0], ["Pd", "2d", "1/3", "2/3", 0.5], ["Zn", "1a", 0, 0, 0], ["In", "3g", 0.7562, 0, 0.5]], "relaxed_in": "r²SCAN", "before_relaxation": {"source": "a guess, made by putting other elements into another crystal's structure, and relaxing or resizing it with learned potentials", "space_group": "P-62m", "cell": {"a": 7.824, "c": 4.162}, "sites": [["La", "3f", 0.4181, 0, 0], ["Pd", "2d", "1/3", "2/3", 0.5], ["Zn", "1a", 0, 0, 0], ["In", "3g", 0.7549, 0, 0.5]]}}, "notes_on_the_results": {"notes": ["The formation energy is relative to double hcp La, fcc Pd (ferromagnetic in r²SCAN, unlike the real metal; the moments lower that metal by about 10 meV per Pd atom), hcp Zn and tetragonal In.", "The relaxed crystal is itself among the listed phases, one built by analogy with a form of La₃Pd₂CuIn₃.", "No lower state came from starting with parallel or opposed spins."]}, "run_times": {"relaxation_and_ground_state": ["The learned potential PET-MAD, first guess at the structure, which DFT may not use (9 atoms): 18 s on 4 vCPUs (AMD EPYC).", "r²SCAN single point, 10 runs (9 atoms): from 12 s (225 k-points, light settings) to 35 s (225 k-points, spin-polarised, light settings) on 4 vCPUs (AMD EPYC), summing to 3.5 min.", "r²SCAN single point, 4 runs (18 atoms, spin-polarised, light settings): from 16 s (5×5×5 k-mesh) to 41 s (180 k-points) on 16 vCPUs (AMD EPYC), summing to 2.0 min.", "r²SCAN relaxation (9 atoms, 225 k-points, 6 steps): 30 s on 4 vCPUs (AMD EPYC).", "r²SCAN single point with band energies (9 atoms, 250 k-points, bands at 120 k-points): 15 s on 16 vCPUs (AMD EPYC).", "Together these used 53 vCPU-minutes."]}}